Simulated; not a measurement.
{"series": "Core levels after adsorption of EtCOOH on metals with adsorbed O", "what_changes": "the metal, with its usual cover of O", "about": "These values are gathered from the members' own records, and the series may have further members that aren't given here. A pair of members is compared in the methods that have both. The methods disagree on it if two put it in opposite orders, each by more than any stated margin, and it's otherwise too close to tell if one is within that margin. Signs are counted likewise. A percentage is null where the mean size is within the margin. Agreement between methods doesn't show that they're right.", "quantities": [{"quantity": "O 1s binding energy from the Fermi level, in eV", "methods_and_checks": ["Plane-wave PAW DFT in VASP 6.6.1, as the difference of total energies with and without a core hole, corrected on a surface for the hole's periodic images. Each functional takes the same structure, which r²SCAN+rVV10 in our DFT code relaxed, mostly from a learned potential's proposal. Each element's binding energies are tied to one measured line, so the functionals' agreement on their size shows little, and it's their changes between members that test them. The runs have a frozen core, and on our test molecules r²SCAN's 2p shifts of Al, Si, P and S were on average 6 to 7% larger than all-electron PySCF's, by up to 0.6 eV, and some metals' were off by as large a share or more. A small shift whose initial- and final-state parts nearly cancel can be off by a larger one. A member with unlike atoms of an element gives the sort that its note names. Unless the quantity names an element, that atom can be of another element from one member to the next, as the one that binds comes first. Outside metals each face has its own zero, its vacuum level, so a change of binding energy between faces includes that of their potentials, and spectra wouldn't show it as it stands. Members can differ in their site and coverage, and their own records have the known errors."], "members": [{"member": "Mo(110), with half a layer of O in threefold hollows (2×1)", "note": "1s of O in EtCOOH, bonded to C, and to 2 Mo of the surface; its sort is unchecked against measurements", "r²SCAN": 532.91, "RPBE": 532.78, "PBEsol": 532.94}, {"member": "Ru(0001), with a quarter layer of O in hcp hollows (2×2)", "note": "1s of O in EtCOOH, bonded to C, and to Ru of the surface; its sort is unchecked against measurements", "r²SCAN": 532.14, "RPBE": 532.03, "PBEsol": 532.15}, {"member": "Ir(111), with a quarter layer of O in fcc hollows (2×2)", "note": "1s of O in EtCOOH, bonded to C, and to Ir of the surface; its sort is unchecked against measurements", "r²SCAN": 532.02, "RPBE": 531.97, "PBEsol": 532.09}], "agreement": {"margin": 0.1, "all methods": {"on_each_member's_sign": {"agree": 3, "disagree": 0}, "on_each_pair's_order": {"agree": 2, "disagree": 0, "too_close_to_tell": 1}}, "RPBE against r²SCAN": {"on_each_member's_sign": {"agree": 3, "disagree": 0}, "on_each_pair's_order": {"agree": 2, "disagree": 0, "too_close_to_tell": 1}, "mean_difference": -0.0967, "mean_absolute_difference_as_percent_of_the_mean_size": 0.0, "mean_absolute_difference_in_changes_between_members_as_percent_of_their_mean_size": 9.0}, "PBEsol against r²SCAN": {"on_each_member's_sign": {"agree": 3, "disagree": 0}, "on_each_pair's_order": {"agree": 2, "disagree": 0, "too_close_to_tell": 1}, "mean_difference": 0.0367, "mean_absolute_difference_as_percent_of_the_mean_size": 0.0, "mean_absolute_difference_in_changes_between_members_as_percent_of_their_mean_size": 6.7}}}, {"quantity": "shift from free EtCOOH's O bonded to C, in eV", "methods_and_checks": ["Plane-wave PAW DFT in VASP 6.6.1, as the difference of total energies with and without a core hole, corrected on a surface for the hole's periodic images. Each functional takes the same structure, which r²SCAN+rVV10 in our DFT code relaxed, mostly from a learned potential's proposal. Each element's binding energies are tied to one measured line, so the functionals' agreement on their size shows little, and it's their changes between members that test them. The runs have a frozen core, and on our test molecules r²SCAN's 2p shifts of Al, Si, P and S were on average 6 to 7% larger than all-electron PySCF's, by up to 0.6 eV, and some metals' were off by as large a share or more. A small shift whose initial- and final-state parts nearly cancel can be off by a larger one. A member with unlike atoms of an element gives the sort that its note names. Unless the quantity names an element, that atom can be of another element from one member to the next, as the one that binds comes first. Outside metals each face has its own zero, its vacuum level, so a change of binding energy between faces includes that of their potentials, and spectra wouldn't show it as it stands. Members can differ in their site and coverage, and their own records have the known errors."], "members": [{"member": "Mo(110), with half a layer of O in threefold hollows (2×1)", "note": "1s of O in EtCOOH, bonded to C, and to 2 Mo of the surface; counted from free EtCOOH's O bonded to C; its sort is unchecked against measurements", "r²SCAN": -0.06, "RPBE": -0.27, "PBEsol": -0.03}, {"member": "Ru(0001), with a quarter layer of O in hcp hollows (2×2)", "note": "1s of O in EtCOOH, bonded to C, and to Ru of the surface; counted from free EtCOOH's O bonded to C; its sort is unchecked against measurements", "r²SCAN": -0.71, "RPBE": -0.9, "PBEsol": -0.67}, {"member": "Ir(111), with a quarter layer of O in fcc hollows (2×2)", "note": "1s of O in EtCOOH, bonded to C, and to Ir of the surface; counted from free EtCOOH's O bonded to C; its sort is unchecked against measurements", "r²SCAN": -0.32, "RPBE": -0.51, "PBEsol": -0.3}], "agreement": {"margin": 0.1, "all methods": {"on_each_member's_sign": {"agree": 2, "disagree": 0, "too_close_to_tell": 1}, "on_each_pair's_order": {"agree": 3, "disagree": 0}}, "RPBE against r²SCAN": {"on_each_member's_sign": {"agree": 2, "disagree": 0, "too_close_to_tell": 1}, "on_each_pair's_order": {"agree": 3, "disagree": 0}, "mean_difference": -0.197, "mean_absolute_difference_as_percent_of_the_mean_size": 54.1, "mean_absolute_difference_in_changes_between_members_as_percent_of_their_mean_size": 3.1}, "PBEsol against r²SCAN": {"on_each_member's_sign": {"agree": 2, "disagree": 0, "too_close_to_tell": 1}, "on_each_pair's_order": {"agree": 3, "disagree": 0}, "mean_difference": 0.03, "mean_absolute_difference_as_percent_of_the_mean_size": 8.3, "mean_absolute_difference_in_changes_between_members_as_percent_of_their_mean_size": 3.1}}}, {"quantity": "C 1s binding energy from the Fermi level, in eV", "methods_and_checks": ["Plane-wave PAW DFT in VASP 6.6.1, as the difference of total energies with and without a core hole, corrected on a surface for the hole's periodic images. Each functional takes the same structure, which r²SCAN+rVV10 in our DFT code relaxed, mostly from a learned potential's proposal. Each element's binding energies are tied to one measured line, so the functionals' agreement on their size shows little, and it's their changes between members that test them. The runs have a frozen core, and on our test molecules r²SCAN's 2p shifts of Al, Si, P and S were on average 6 to 7% larger than all-electron PySCF's, by up to 0.6 eV, and some metals' were off by as large a share or more. A small shift whose initial- and final-state parts nearly cancel can be off by a larger one. A member with unlike atoms of an element gives the sort that its note names. Unless the quantity names an element, that atom can be of another element from one member to the next, as the one that binds comes first. Outside metals each face has its own zero, its vacuum level, so a change of binding energy between faces includes that of their potentials, and spectra wouldn't show it as it stands. Members can differ in their site and coverage, and their own records have the known errors."], "members": [{"member": "Mo(110), with half a layer of O in threefold hollows (2×1)", "note": "1s of C in EtCOOH, bonded to 2 O and C; its sort is unchecked against measurements", "r²SCAN": 287.55, "RPBE": 287.32, "PBEsol": 287.48}, {"member": "Ru(0001), with a quarter layer of O in hcp hollows (2×2)", "note": "1s of C in EtCOOH, bonded to 2 O and C; its sort is unchecked against measurements", "r²SCAN": 287.59, "RPBE": 287.36, "PBEsol": 287.48}, {"member": "Ir(111), with a quarter layer of O in fcc hollows (2×2)", "note": "1s of C in EtCOOH, bonded to 2 O and C; its sort is unchecked against measurements", "r²SCAN": 287.64, "RPBE": 287.42, "PBEsol": 287.54}], "agreement": {"margin": 0.1, "all methods": {"on_each_member's_sign": {"agree": 3, "disagree": 0}, "on_each_pair's_order": {"agree": 0, "disagree": 0, "too_close_to_tell": 3}}, "RPBE against r²SCAN": {"on_each_member's_sign": {"agree": 3, "disagree": 0}, "on_each_pair's_order": {"agree": 0, "disagree": 0, "too_close_to_tell": 3}, "mean_difference": -0.227, "mean_absolute_difference_as_percent_of_the_mean_size": 0.1, "mean_absolute_difference_in_changes_between_members_as_percent_of_their_mean_size": null}, "PBEsol against r²SCAN": {"on_each_member's_sign": {"agree": 3, "disagree": 0}, "on_each_pair's_order": {"agree": 0, "disagree": 0, "too_close_to_tell": 3}, "mean_difference": -0.0933, "mean_absolute_difference_as_percent_of_the_mean_size": 0.0, "mean_absolute_difference_in_changes_between_members_as_percent_of_their_mean_size": null}}}, {"quantity": "shift from free EtCOOH's C bonded to 2 O and C, in eV", "methods_and_checks": ["Plane-wave PAW DFT in VASP 6.6.1, as the difference of total energies with and without a core hole, corrected on a surface for the hole's periodic images. Each functional takes the same structure, which r²SCAN+rVV10 in our DFT code relaxed, mostly from a learned potential's proposal. Each element's binding energies are tied to one measured line, so the functionals' agreement on their size shows little, and it's their changes between members that test them. The runs have a frozen core, and on our test molecules r²SCAN's 2p shifts of Al, Si, P and S were on average 6 to 7% larger than all-electron PySCF's, by up to 0.6 eV, and some metals' were off by as large a share or more. A small shift whose initial- and final-state parts nearly cancel can be off by a larger one. A member with unlike atoms of an element gives the sort that its note names. Unless the quantity names an element, that atom can be of another element from one member to the next, as the one that binds comes first. Outside metals each face has its own zero, its vacuum level, so a change of binding energy between faces includes that of their potentials, and spectra wouldn't show it as it stands. Members can differ in their site and coverage, and their own records have the known errors."], "members": [{"member": "Mo(110), with half a layer of O in threefold hollows (2×1)", "note": "1s of C in EtCOOH, bonded to 2 O and C; counted from free EtCOOH's C bonded to 2 O and C; its sort is unchecked against measurements", "r²SCAN": -2.32, "RPBE": -2.45, "PBEsol": -2.23}, {"member": "Ru(0001), with a quarter layer of O in hcp hollows (2×2)", "note": "1s of C in EtCOOH, bonded to 2 O and C; counted from free EtCOOH's C bonded to 2 O and C; its sort is unchecked against measurements", "r²SCAN": -2.16, "RPBE": -2.29, "PBEsol": -2.08}, {"member": "Ir(111), with a quarter layer of O in fcc hollows (2×2)", "note": "1s of C in EtCOOH, bonded to 2 O and C; counted from free EtCOOH's C bonded to 2 O and C; its sort is unchecked against measurements", "r²SCAN": -1.62, "RPBE": -1.78, "PBEsol": -1.59}], "agreement": {"margin": 0.1, "all methods": {"on_each_member's_sign": {"agree": 3, "disagree": 0}, "on_each_pair's_order": {"agree": 3, "disagree": 0}}, "RPBE against r²SCAN": {"on_each_member's_sign": {"agree": 3, "disagree": 0}, "on_each_pair's_order": {"agree": 3, "disagree": 0}, "mean_difference": -0.14, "mean_absolute_difference_as_percent_of_the_mean_size": 6.9, "mean_absolute_difference_in_changes_between_members_as_percent_of_their_mean_size": 4.3}, "PBEsol against r²SCAN": {"on_each_member's_sign": {"agree": 3, "disagree": 0}, "on_each_pair's_order": {"agree": 3, "disagree": 0}, "mean_difference": 0.0667, "mean_absolute_difference_as_percent_of_the_mean_size": 3.3, "mean_absolute_difference_in_changes_between_members_as_percent_of_their_mean_size": 8.6}}}, {"quantity": "shift from free EtCOOH's O bonded to H and C, in eV", "methods_and_checks": ["Plane-wave PAW DFT in VASP 6.6.1, as the difference of total energies with and without a core hole, corrected on a surface for the hole's periodic images. Each functional takes the same structure, which r²SCAN+rVV10 in our DFT code relaxed, mostly from a learned potential's proposal. Each element's binding energies are tied to one measured line, so the functionals' agreement on their size shows little, and it's their changes between members that test them. The runs have a frozen core, and on our test molecules r²SCAN's 2p shifts of Al, Si, P and S were on average 6 to 7% larger than all-electron PySCF's, by up to 0.6 eV, and some metals' were off by as large a share or more. A small shift whose initial- and final-state parts nearly cancel can be off by a larger one. A member with unlike atoms of an element gives the sort that its note names. Unless the quantity names an element, that atom can be of another element from one member to the next, as the one that binds comes first. Outside metals each face has its own zero, its vacuum level, so a change of binding energy between faces includes that of their potentials, and spectra wouldn't show it as it stands. Members can differ in their site and coverage, and their own records have the known errors."], "members": [{"member": "Mo(110), with half a layer of O in threefold hollows (2×1)", "note": "1s of O in EtCOOH, bonded to H and C; counted from free EtCOOH's O bonded to H and C; its sort is unchecked against measurements", "r²SCAN": -1.5, "RPBE": -1.67, "PBEsol": -1.51}, {"member": "Ru(0001), with a quarter layer of O in hcp hollows (2×2)", "note": "1s of O in EtCOOH, bonded to H and C; counted from free EtCOOH's O bonded to H and C; its sort is unchecked against measurements", "r²SCAN": -1.51, "RPBE": -1.64, "PBEsol": -1.5}, {"member": "Ir(111), with a quarter layer of O in fcc hollows (2×2)", "note": "1s of O in EtCOOH, bonded to H and C; counted from free EtCOOH's O bonded to H and C; its sort is unchecked against measurements", "r²SCAN": -1.15, "RPBE": -1.29, "PBEsol": -1.16}], "agreement": {"margin": 0.1, "all methods": {"on_each_member's_sign": {"agree": 3, "disagree": 0}, "on_each_pair's_order": {"agree": 2, "disagree": 0, "too_close_to_tell": 1}}, "RPBE against r²SCAN": {"on_each_member's_sign": {"agree": 3, "disagree": 0}, "on_each_pair's_order": {"agree": 2, "disagree": 0, "too_close_to_tell": 1}, "mean_difference": -0.147, "mean_absolute_difference_as_percent_of_the_mean_size": 10.6, "mean_absolute_difference_in_changes_between_members_as_percent_of_their_mean_size": 11.1}, "PBEsol against r²SCAN": {"on_each_member's_sign": {"agree": 3, "disagree": 0}, "on_each_pair's_order": {"agree": 2, "disagree": 0, "too_close_to_tell": 1}, "mean_difference": -0.00333, "mean_absolute_difference_as_percent_of_the_mean_size": 0.7, "mean_absolute_difference_in_changes_between_members_as_percent_of_their_mean_size": 5.6}}}, {"quantity": "shift from free EtCOOH's C bonded to 2 H and 2 C, in eV", "methods_and_checks": ["Plane-wave PAW DFT in VASP 6.6.1, as the difference of total energies with and without a core hole, corrected on a surface for the hole's periodic images. Each functional takes the same structure, which r²SCAN+rVV10 in our DFT code relaxed, mostly from a learned potential's proposal. Each element's binding energies are tied to one measured line, so the functionals' agreement on their size shows little, and it's their changes between members that test them. The runs have a frozen core, and on our test molecules r²SCAN's 2p shifts of Al, Si, P and S were on average 6 to 7% larger than all-electron PySCF's, by up to 0.6 eV, and some metals' were off by as large a share or more. A small shift whose initial- and final-state parts nearly cancel can be off by a larger one. A member with unlike atoms of an element gives the sort that its note names. Unless the quantity names an element, that atom can be of another element from one member to the next, as the one that binds comes first. Outside metals each face has its own zero, its vacuum level, so a change of binding energy between faces includes that of their potentials, and spectra wouldn't show it as it stands. Members can differ in their site and coverage, and their own records have the known errors."], "members": [{"member": "Mo(110), with half a layer of O in threefold hollows (2×1)", "note": "1s of C in EtCOOH, bonded to 2 H and 2 C; counted from free EtCOOH's C bonded to 2 H and 2 C; its sort is unchecked against measurements", "r²SCAN": -0.51, "RPBE": -0.63, "PBEsol": -0.55}, {"member": "Ru(0001), with a quarter layer of O in hcp hollows (2×2)", "note": "1s of C in EtCOOH, bonded to 2 H and 2 C; counted from free EtCOOH's C bonded to 2 H and 2 C; its own record has a doubt; its sort is unchecked against measurements. With a hole in every cell the work function is under 2 eV, so the species probably draws too many electrons.", "r²SCAN": -0.6, "RPBE": -0.64, "PBEsol": -0.59}, {"member": "Ir(111), with a quarter layer of O in fcc hollows (2×2)", "note": "1s of C in EtCOOH, bonded to 2 H and 2 C; counted from free EtCOOH's C bonded to 2 H and 2 C; its own record has a doubt; its sort is unchecked against measurements. With a hole in every cell the work function is under 2 eV, so the species probably draws too many electrons.", "r²SCAN": -0.35, "RPBE": -0.42, "PBEsol": -0.36}], "agreement": {"margin": 0.1, "all methods": {"on_each_member's_sign": {"agree": 3, "disagree": 0}, "on_each_pair's_order": {"agree": 2, "disagree": 0, "too_close_to_tell": 1}}, "RPBE against r²SCAN": {"on_each_member's_sign": {"agree": 3, "disagree": 0}, "on_each_pair's_order": {"agree": 2, "disagree": 0, "too_close_to_tell": 1}, "mean_difference": -0.0767, "mean_absolute_difference_as_percent_of_the_mean_size": 15.8, "mean_absolute_difference_in_changes_between_members_as_percent_of_their_mean_size": 32.0}, "PBEsol against r²SCAN": {"on_each_member's_sign": {"agree": 3, "disagree": 0}, "on_each_pair's_order": {"agree": 2, "disagree": 0, "too_close_to_tell": 1}, "mean_difference": -0.0133, "mean_absolute_difference_as_percent_of_the_mean_size": 4.1, "mean_absolute_difference_in_changes_between_members_as_percent_of_their_mean_size": 20.0}}}, {"quantity": "shift from free EtCOOH's C bonded to 3 H and C, in eV", "methods_and_checks": ["Plane-wave PAW DFT in VASP 6.6.1, as the difference of total energies with and without a core hole, corrected on a surface for the hole's periodic images. Each functional takes the same structure, which r²SCAN+rVV10 in our DFT code relaxed, mostly from a learned potential's proposal. Each element's binding energies are tied to one measured line, so the functionals' agreement on their size shows little, and it's their changes between members that test them. The runs have a frozen core, and on our test molecules r²SCAN's 2p shifts of Al, Si, P and S were on average 6 to 7% larger than all-electron PySCF's, by up to 0.6 eV, and some metals' were off by as large a share or more. A small shift whose initial- and final-state parts nearly cancel can be off by a larger one. A member with unlike atoms of an element gives the sort that its note names. Unless the quantity names an element, that atom can be of another element from one member to the next, as the one that binds comes first. Outside metals each face has its own zero, its vacuum level, so a change of binding energy between faces includes that of their potentials, and spectra wouldn't show it as it stands. Members can differ in their site and coverage, and their own records have the known errors."], "members": [{"member": "Mo(110), with half a layer of O in threefold hollows (2×1)", "note": "1s of C in EtCOOH, bonded to 3 H and C; counted from free EtCOOH's C bonded to 3 H and C; its sort is unchecked against measurements", "r²SCAN": -0.55, "RPBE": -0.67, "PBEsol": -0.6}, {"member": "Ru(0001), with a quarter layer of O in hcp hollows (2×2)", "note": "1s of C in EtCOOH, bonded to 3 H and C; counted from free EtCOOH's C bonded to 3 H and C; its own record has a doubt; its sort is unchecked against measurements. With a hole in every cell the work function is under 2 eV, so the species probably draws too many electrons.", "r²SCAN": -0.67, "RPBE": -0.66, "PBEsol": -0.65}, {"member": "Ir(111), with a quarter layer of O in fcc hollows (2×2)", "note": "1s of C in EtCOOH, bonded to 3 H and C; counted from free EtCOOH's C bonded to 3 H and C; its own record has a doubt; its sort is unchecked against measurements. With a hole in every cell the work function is under 2 eV, so the species probably draws too many electrons.", "r²SCAN": -0.48, "RPBE": -0.46, "PBEsol": -0.46}], "agreement": {"margin": 0.1, "all methods": {"on_each_member's_sign": {"agree": 3, "disagree": 0}, "on_each_pair's_order": {"agree": 1, "disagree": 0, "too_close_to_tell": 2}}, "RPBE against r²SCAN": {"on_each_member's_sign": {"agree": 3, "disagree": 0}, "on_each_pair's_order": {"agree": 1, "disagree": 0, "too_close_to_tell": 2}, "mean_difference": -0.03, "mean_absolute_difference_as_percent_of_the_mean_size": 8.8, "mean_absolute_difference_in_changes_between_members_as_percent_of_their_mean_size": 73.7}, "PBEsol against r²SCAN": {"on_each_member's_sign": {"agree": 3, "disagree": 0}, "on_each_pair's_order": {"agree": 1, "disagree": 0, "too_close_to_tell": 2}, "mean_difference": -0.00333, "mean_absolute_difference_as_percent_of_the_mean_size": 5.3, "mean_absolute_difference_in_changes_between_members_as_percent_of_their_mean_size": 36.8}}}, {"quantity": "shift from the substrate's own line, of a surface atom that the species has changed, in eV", "methods_and_checks": ["Plane-wave PAW DFT in VASP 6.6.1, as the difference of total energies with and without a core hole, corrected on a surface for the hole's periodic images. Each functional takes the same structure, which r²SCAN+rVV10 in our DFT code relaxed, mostly from a learned potential's proposal. Each element's binding energies are tied to one measured line, so the functionals' agreement on their size shows little, and it's their changes between members that test them. The runs have a frozen core, and on our test molecules r²SCAN's 2p shifts of Al, Si, P and S were on average 6 to 7% larger than all-electron PySCF's, by up to 0.6 eV, and some metals' were off by as large a share or more. A small shift whose initial- and final-state parts nearly cancel can be off by a larger one. A member with unlike atoms of an element gives the sort that its note names. Unless the quantity names an element, that atom can be of another element from one member to the next, as the one that binds comes first. Outside metals each face has its own zero, its vacuum level, so a change of binding energy between faces includes that of their potentials, and spectra wouldn't show it as it stands. Members can differ in their site and coverage, and their own records have the known errors."], "members": [{"member": "Mo(110), with half a layer of O in threefold hollows (2×1)", "note": "3d5/2 of surface Mo bonded to O and 10 Mo, and to O of the species; its sort is unchecked against measurements", "r²SCAN": 0.3, "RPBE": 0.25, "PBEsol": 0.26}, {"member": "Ru(0001), with a quarter layer of O in hcp hollows (2×2)", "note": "3d5/2 of surface Ru bonded to 9 Ru, and to O of the species; its sort is unchecked against measurements", "r²SCAN": -0.24, "RPBE": -0.22, "PBEsol": -0.19}, {"member": "Ir(111), with a quarter layer of O in fcc hollows (2×2)", "note": "4f7/2 of surface Ir bonded to 9 Ir, and to O of the species; its sort is unchecked against measurements", "r²SCAN": -0.27, "RPBE": -0.27, "PBEsol": -0.25}], "agreement": {"margin": 0.1, "all methods": {"on_each_member's_sign": {"agree": 3, "disagree": 0}, "on_each_pair's_order": {"agree": 2, "disagree": 0, "too_close_to_tell": 1}}, "RPBE against r²SCAN": {"on_each_member's_sign": {"agree": 3, "disagree": 0}, "on_each_pair's_order": {"agree": 2, "disagree": 0, "too_close_to_tell": 1}, "mean_difference": -0.01, "mean_absolute_difference_as_percent_of_the_mean_size": 8.6, "mean_absolute_difference_in_changes_between_members_as_percent_of_their_mean_size": 12.3}, "PBEsol against r²SCAN": {"on_each_member's_sign": {"agree": 3, "disagree": 0}, "on_each_pair's_order": {"agree": 2, "disagree": 0, "too_close_to_tell": 1}, "mean_difference": 0.01, "mean_absolute_difference_as_percent_of_the_mean_size": 13.6, "mean_absolute_difference_in_changes_between_members_as_percent_of_their_mean_size": 15.8}}}]}